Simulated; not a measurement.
{"formula": "KLiTiN2", "space_group": "C2/m", "property": "spin–orbit splittings at the band edges", "method": {"name": "r²SCAN with spin–orbit coupling", "program": "dft", "known_error": "In our tests on 11 semiconductors with no atom heavier than tellurium, r²SCAN's split-off energies were typically 5% under the measured ones (in Carrier and Wei, arXiv:cond-mat/0403409), while its gaps are usually too narrow, and its spin splittings have had only one test against measurement (Sakano et al., arXiv:1205.3005)."}, "notes": ["The bands, and so the gap, were made self-consistent with spin–orbit coupling, with no atom moved.", "The crystal has an inversion, which with time reversal keeps every level twofold, so no band's spins are split.", "Coordinates of k are in the reciprocal axes of the conventional cell.", "The remaining notes are on the crystal's structure and ground state.", "The gap in r²SCAN is typically 20 to 30% too narrow, by our tests."], "values": {"r²SCAN_gap_without_the_coupling_eV": 2.26, "r²SCAN_gap_with_the_coupling_eV": 2.26, "valence_top_at": "near k = (0.03, 0.49, −0.5)", "conduction_bottom_at": "Γ", "valence_spin_splitting_meV": 0, "valence_spin_splitting_coefficient_α_eV_Å": 0, "conduction_spin_splitting_meV": 0, "conduction_spin_splitting_coefficient_α_eV_Å": 0}, "structure": {"cell": {"a": 10.988, "b": 3.426, "c": 7.867, "beta": 100.62}, "sites": [["K", "4i", 0.158, 0, 0.1373], ["Li", "4i", 0.1897, 0, 0.5445], ["Ti", "4i", 0.4473, 0, 0.3298], ["N", "4i", 0.1097, 0, 0.7769], ["N", "4i", 0.3853, 0, 0.5424]], "relaxed_in": "r²SCAN", "starting_structure": "a calculated one from the Alexandria database"}, "ground_state": {"method": "r²SCAN", "program": "dft", "energy_above_hull_meV_per_atom": 29, "magnetic_order": "none"}, "notes_on_the_results": {"notes": ["Without the coupling, neither edge is a threefold level that lies clear of the other bands, so no split-off energy is given."]}, "run_times": {"this_property": ["r²SCAN+SOC single point with band energies (10 atoms, 81 k-points, with a search for the band edges over many further k-points): 11 s on 16 vCPUs (Intel Xeon)."]}}